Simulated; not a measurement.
{"formula": "La6SnSb", "space_group": "P4/mmm", "property": "plasma frequency and Fermi velocity", "method": {"name": "r²SCAN", "program": "The DFT code and BoltzTraP2 26.3.1", "known_error": "In our tests on 28 metals, its plasma frequencies missed the measured ones by 13% in the median and were mostly too high, most of all in the magnets Fe and FeSn, at 1.7 and 2.6 times the measured."}, "notes": ["BoltzTraP2 interpolated the bands from 1330 irreducible k-points. The sums over the Fermi surface are at 300 K, without spin–orbit coupling. The plasma frequency is Drude's, unscreened. All electrons are taken to have one mean free path λ, which isn't calculated. Correlations that make electrons heavier are left out."], "structure": {"cell": {"a": 5.028, "c": 10.068}, "sites": [["La", "1a", 0, 0, 0], ["La", "1b", 0, 0, 0.5], ["La", "4i", 0, 0.5, 0.2507], ["Sn", "1c", 0.5, 0.5, 0], ["Sb", "1d", 0.5, 0.5, 0.5]], "relaxed_in": "r²SCAN", "starting_structure": "a calculated one from the Alexandria database"}, "values": {"plasma_frequency_eV": 4.15, "rms_fermi_velocity_1e5_m_per_s": 4.11, "resistivity_times_mean_free_path_1e-16_ohm_m2": 12.3, "lowest_plasma_frequency_eV": 3.89, "highest_plasma_frequency_eV": 4.28, "resistivity_times_mean_free_path_along_best_axis_1e-16_ohm_m2": 11.6, "resistivity_times_mean_free_path_along_worst_axis_1e-16_ohm_m2": 14.1}, "ground_state": {"method": "r²SCAN", "program": "dft", "energy_above_hull_meV_per_atom": 45, "magnetic_order": "none"}, "notes_on_the_results": {"notes": ["The plasma frequency is 4.28 eV in the ab plane and 3.89 along c, with a root mean square of 4.15. On their own k-mesh, these sums have 1.24 states per eV and atom at the Fermi level.", "The resistivity times λ is 11.6 × 10⁻¹⁶ Ω m² in the ab plane and 14.1 along c, with a harmonic mean of 12.3."]}, "run_times": {"this_property": ["r²SCAN single point with band energies, 2 runs (8 atoms, 192 k-points): 16 s (bands at 40 k-points) and 21 s (bands at 90 k-points) on 4 vCPUs (AMD EPYC).", "r²SCAN single point with band energies, 8 runs (8 atoms, 192 k-points): from 12 s (bands at 216 k-points) to 25 s (bands at 665 k-points) on 16 vCPUs (AMD EPYC), summing to 2.5 min.", "BoltzTraP2, band interpolation and Boltzmann transport, 5 runs (8 atoms): from 2 s (10 bands, 40 irreducible k-points) to 14 s (11 bands, 1,330 irreducible k-points) on 4 vCPUs (AMD EPYC), summing to 26 s.", "Together these used 44 vCPU-minutes."]}}